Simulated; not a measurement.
{"formula": "C7H6AuCl3N2", "space_group": "Cc", "property": "refractive index and optical absorption", "method": {"name": "r²SCAN+rVV10 by independent particles, moved to HSE06's gap, without excitons, local fields, phonons or spin–orbit coupling", "program": "dft", "known_error": "In our tests on three crystals of molecules or rare-gas atoms the refractive index was 6 to 9% too high, partly because their relaxed cells are denser than the measured ones."}, "notes": ["Local fields, which are strong in a molecule or a molecular ion, would lower the index most along its bonds, and can halve the birefringence. If p, d or f levels of Au form a band edge, spin–orbit coupling mixes them, which can brighten a weak or forbidden transition, though not one that parity forbids, and can shrink the spread between polarisations.", "The onsets rest on HSE06's gap, which is too narrow in such crystals, and leave out excitons, which lower a real edge and so take back much of that error, or reverse it. In our two tests, that gap lay 0.3 and 0.4 eV above the measured edge of absorption.", "Coordinates of k are in the reciprocal axes of the conventional cell."], "caution": "The crystal's structure or ground state is in some doubt; see the notes after the results.", "values": {"refractive_index_at_long_wavelengths": 1.97, "electronic_permittivity": 3.87, "refractive_index_at_589_nm": 2.11, "refractive_index_at_589_nm_by_polarisation": {"at 51° from c": 1.89, "at 26° from a": 2.16, "along b": 2.26}, "birefringence_at_long_wavelengths": 0.271, "birefringence_at_589_nm": 0.368, "abbe_number": 5.9, "onset_of_direct_absorption_at_1_per_μm_eV": 2.84, "onset_above_band_gap_eV": 0.23, "onset_of_direct_absorption_at_10_per_μm_eV": 2.87, "direct_absorption_at_589_nm_per_μm": 0, "efficiency_of_an_ideal_solar_cell_0.5_μm_thick_by_direct_absorption_percent": 5.9}, "structure": {"cell": {"a": 8.335, "b": 20.826, "c": 6.397, "beta": 114.71}, "sites": [["Au", "4a", -0.0022, 0.1967, 0.0025], ["C", "4a", 0.0514, 0.4824, 0.9576], ["C", "4a", 0.0943, 0.0391, 0.7873], ["C", "4a", 0.1148, 0.1044, 0.7598], ["C", "4a", 0.2395, 0.0008, 0.3504], ["C", "4a", 0.2781, 0.1302, 0.7942], ["C", "4a", 0.4047, 0.0248, 0.8893], ["C", "4a", 0.4239, 0.0906, 0.8597], ["N", "4a", 0.1664, 0.4459, 0.0129], ["N", "4a", 0.4665, 0.3533, 0.204], ["H", "4a", 0.0517, 0.3898, 0.3889], ["H", "4a", 0.2249, 0.0519, 0.3699], ["H", "4a", 0.2916, 0.1812, 0.7732], ["H", "4a", 0.3492, 0.3785, 0.1412], ["H", "4a", 0.4628, 0.3193, 0.0856], ["H", "4a", 0.4665, 0.4802, 0.2592], ["Cl", "4a", 0.0651, 0.2464, 0.3477], ["Cl", "4a", 0.0839, 0.286, 0.8653], ["Cl", "4a", 0.3951, 0.3911, 0.6272]], "relaxed_in": "r²SCAN+rVV10", "starting_structure": "a measured one from the Crystallography Open Database"}, "ground_state": {"method": "r²SCAN+rVV10", "program": "dft", "energy_above_hull_meV_per_atom": 261, "magnetic_order": "none"}, "notes_on_the_results": {"notes": ["Every transition is moved up by 0.73 eV, which makes the least direct gap 2.84 eV, as in HSE06. The band gap in HSE06 is 2.61 eV, and without phonons nothing is absorbed between the two.", "The transition across r²SCAN+rVV10's least direct gap, at a point near k = (0.63, 0.95, −0.39), is weak: its Kane energy 2|p|²/m is 0.21 eV, as a mean over polarisations. The first transition at that point whose mean Kane energy is 1 eV or more lies 2.05 eV higher. But absorption is strong just above that gap, so the transition across the least direct gap doesn't describe the edge.", "Some polarisation reaches 1 per μm at 2.84 eV, and at 3.09 eV all of them do, a spread of 0.26 eV. The first polarisation lies at 28° from a and the last at 52° from c, 90° apart.", "Up to 10 eV, the mean ε₂, smoothed by 0.1 eV, has peaks of 3.1 at 3.2 eV, 7.3 at 5.1 eV, 1.9 at 8.2 eV and 2.8 at 9.0 eV.", "Sunlight (AM1.5G) offers 4.9 mA/cm² above the band gap of 2.61 eV, of which a film 500 nm thick on a mirror, with no reflection at its front, absorbs 2.8 by direct transitions. With only the radiative loss of a perfect absorber with that gap, a film's efficiency would be 5.9%.", "Spin–orbit coupling, which is left out, widens the band gap by 0.05 eV, but hardly changes the least direct one.", "The remaining notes are on the crystal's structure and ground state.", "In our tests on crystals of molecules, so narrow a gap in r²SCAN+rVV10 was typically 25 to 40% narrower than HSE06's."]}, "run_times": {"this_property": ["HSE06 single point with band energies (38 atoms, 20 k-points, bands at 6 k-points): 55 s on 16 vCPUs (AMD EPYC).", "r²SCAN+rVV10 single point with independent-particle optics (38 atoms, 40 k-points, 194 bands, k·p interpolation between the k-points): 49 s on 16 vCPUs (Intel Xeon).", "r²SCAN+rVV10 single point with independent-particle optics (38 atoms, 40 k-points, 1 k-point for the optics, 53 empty bands): 74 s on 16 vCPUs (Intel Xeon).", "Together these used 47 vCPU-minutes."]}}